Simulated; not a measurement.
{"formula": "C8H34Al2N6O16P4", "space_group": "P-1", "property": "orbital make-up of the electronic states", "method": {"name": "r²SCAN+rVV10, with Löwdin's projections of the states", "program": "our DFT code", "known_error": "In our tests on 61 crystals, our DFT code and VASP agreed within 0.05 eV on a centre and 1 point on a share nine times in ten, but another choice of orbitals often changes a share by 10 to 60% of itself, and typically moves a centre by 0.1 eV, or by 0.3 for an early metal's d and 0.7 for a metal's p."}, "notes": ["Our DFT code projects the states on free atoms' orbitals, made orthogonal by Löwdin's method, and our own script averages over energy, so counts and shares are approximate.", "A shell's centre is the mean energy of the middle 80% of its filled states, over all its element's atoms, and its marks are the means around their 10% and 90% points. Its count includes its share of the bonds, so a formally empty shell has one too.", "What a shell has below the lowest energy that is counted, as in the 2s bands of N, O and F, is left out, so its count can be short.", "Energies are from the valence-band top, and states are counted down to −12 eV. A shell may have gaps between its marks, so its centre is a mean and needn't be a level. Weight in a distant band can pull a mark far out, and the centre too.", "The shares of the highest filled and the lowest empty state are means over any states that are degenerate with them. Those within 0.3 eV can differ, since a flatter band nearby can outweigh that state.", "The remaining notes are on the crystal's structure and ground state.", "The gap in r²SCAN+rVV10 is typically 20 to 30% too narrow, by our tests."], "caution": "Some of these results are doubtful; see the notes after them.", "structure": {"cell": {"a": 8.529, "b": 8.926, "c": 9.163, "alpha": 97.94, "beta": 116.45, "gamma": 99.35}, "sites": [["N", "2i", 0.0535, 0.2362, 0.0335], ["N", "2i", 0.2035, 0.083, 0.478], ["N", "2i", 0.2311, 0.643, 0.4546], ["H", "2i", -0.0018, 0.4492, 0.0959], ["H", "2i", 0.017, 0.1154, 0.6504], ["H", "2i", 0.0336, 0.3364, 0.244], ["H", "2i", 0.0796, 0.8255, 0.0317], ["H", "2i", 0.075, 0.934, 0.6565], ["H", "2i", 0.0906, 0.2716, 0.9468], ["H", "2i", 0.0981, 0.6463, 0.3782], ["H", "2i", 0.128, 0.1593, 0.0909], ["H", "2i", 0.2282, 0.0672, 0.3752], ["H", "2i", 0.2213, 0.2025, 0.5222], ["H", "2i", 0.2255, 0.546, 0.5072], ["H", "2i", 0.2945, 0.0374, 0.5699], ["H", "2i", 0.2722, 0.7021, 0.2586], ["H", "2i", 0.299, 0.7446, 0.5505], ["H", "2i", 0.3364, 0.4657, 0.1678], ["H", "2i", 0.357, 0.3951, 0.3435], ["H", "2i", 0.4653, 0.6772, 0.4262], ["Al", "2i", 0.4703, 0.7448, 0.001], ["C", "2i", 0.0136, 0.0024, 0.4239], ["C", "2i", 0.0823, 0.3751, 0.1602], ["C", "2i", 0.2821, 0.461, 0.2555], ["C", "2i", 0.3199, 0.6289, 0.3474], ["P", "2i", 0.2541, 0.4193, 0.7553], ["P", "2i", 0.3911, 0.0253, 0.1598], ["O", "2i", 0.1058, 0.36, 0.7978], ["O", "2i", 0.1908, 0.381, 0.5676], ["O", "2i", 0.2364, 0.0354, 0.1986], ["O", "2i", 0.3253, 0.5999, 0.8201], ["O", "2i", 0.3459, 0.8517, 0.0625], ["O", "2i", 0.3777, 0.1288, 0.0329], ["O", "2i", 0.4152, 0.3447, 0.8404], ["O", "2i", 0.4219, 0.9279, 0.6894]], "relaxed_in": "r²SCAN+rVV10", "starting_structure": "a measured one from the Crystallography Open Database"}, "values": {"filled_shells": {"N 2p": {"electrons_per_atom": 4.0, "centre_eV": -6.46, "lower_mark_eV": -8.7, "upper_mark_eV": -2.6}, "H 1s": {"electrons_per_atom": 0.6, "centre_eV": -5.72, "lower_mark_eV": -9.7, "upper_mark_eV": -2.5}, "Al 3p": {"electrons_per_atom": 0.7, "centre_eV": -4.67, "lower_mark_eV": -7.8, "upper_mark_eV": -1.9}, "C 2p": {"electrons_per_atom": 3.0, "centre_eV": -4.67, "lower_mark_eV": -8.4, "upper_mark_eV": -2.4}, "P 3p": {"electrons_per_atom": 1.1, "centre_eV": -4.77, "lower_mark_eV": -6.9, "upper_mark_eV": -2.2}, "O 2p": {"electrons_per_atom": 5.1, "centre_eV": -2.49, "lower_mark_eV": -6.5, "upper_mark_eV": -0.3}}, "shares_within_0.3_eV_of_the_valence_band_top_percent": {"O 2p": 93, "N 2p": 3, "C 2p": 1, "H 1s": 1, "the rest": 1}, "shares_within_0.3_eV_of_the_conduction_band_bottom_percent": {"H 1s": 33, "C 2p": 10, "Al 3p": 2, "O 2p": 2, "N 2p": 1, "P 3p": 1, "the rest": 52}, "shares_of_the_highest_filled_state_percent": {"O 2p": 92, "N 2p": 3, "C 2p": 2, "H 1s": 1, "the rest": 1}, "shares_of_the_lowest_empty_state_percent": {"H 1s": 34, "C 2p": 9, "N 2p": 1, "O 2p": 1, "the rest": 54}}, "ground_state": {"method": "r²SCAN+rVV10", "program": "our DFT code", "energy_above_hull_meV_per_atom": 52, "magnetic_order": "none"}, "notes_on_the_results": {"notes": ["The rest of the states lies in shells that aren't named, such as most elements' outer s, or in no orbital, as between the atoms. At the conduction-band bottom it is so large that the named shells are a poor description."]}, "run_times": {"this_property": ["Our DFT code, r²SCAN+rVV10 single point with density of states (70 atoms, 48 k-points, 392-point k-mesh for the density of states): 3.2 min on 16 vCPUs (AMD EPYC)."]}}